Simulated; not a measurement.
{"formula": "CaLaCuGaO5", "space_group": "Cm", "property": "altermagnetism and spin splitting", "method": {"name": "r²SCAN+U (U = 3 eV on Cu)", "program": "dft", "known_error": "Its classing of a given order agreed with a second analysis for all 137 antiferromagnets in our tests, and r²SCAN overstated the largest splitting by 40% in the one metal that we set against photoemission (Yang et al., arXiv:2405.12575)."}, "notes": ["These values belong to the calculated collinear order, which may well not be the real one, and another order would have others.", "In the calculated order, spins are opposed in all of the Cu–Cu pairs at 3.83 Å and in none at 5.31 Å. The real crystal's pattern can be another.", "The remaining notes are on the crystal's structure and ground state.", "In our tests on ten oxides and oxychlorides of divalent Cu, the gap in r²SCAN with a U missed measured ones by 0.4 eV on average, and was from 1.0 too narrow to 0.4 too wide.", "r²SCAN+U can choose the wrong magnetic order, or give one to a crystal that really has none."], "values": {"is_altermagnet": true, "largest_spin_moment_within_a_sphere_μB": 0.6, "wave_type": "d", "mean_splitting_in_the_top_1_eV_of_filled_states_eV": 0.008, "mean_splitting_in_the_bottom_1_eV_of_empty_states_eV": 0.001, "largest_splitting_in_those_filled_states_eV": 0.088, "is_clearly_below_other_sorts_of_order": false, "best_other_order_less_best_altermagnet_meV_per_magnetic_atom": 0.1}, "structure": {"cell": {"a": 7.653, "b": 16, "c": 5.309, "beta": 133.71}, "sites": [["Ca", "4b", 0, 0.1413, 0], ["La", "4b", 0.0457, 0.3537, 0.0386], ["Cu", "4b", 0.0263, 0.2491, 0.5171], ["Ga", "2a", 0.0871, 0, 0.6132], ["Ga", "2a", 0.4597, 0, 0.4795], ["O", "2a", 0.1472, 0, 0.0244], ["O", "2a", 0.4038, 0, 0.7813], ["O", "4b", 0.0996, 0.4003, 0.5481], ["O", "4b", 0.2712, 0.2406, 0.0155], ["O", "4b", 0.2774, 0.241, 0.518], ["O", "4b", 0.459, 0.4002, 0.3977]], "relaxed_in": "r²SCAN+U (U = 3 eV on Cu)", "starting_structure": "a calculated one from the Alexandria database"}, "ground_state": {"method": "r²SCAN+U", "program": "dft", "energy_above_hull_meV_per_atom": 40, "magnetic_order": "antiferromagnetic"}, "notes_on_the_results": {"notes": ["It is an altermagnet, of d-wave type. No translation or inversion takes one spin's atoms to the other's, but a mirror does. So the two spins' bands are split, with a sign that changes across two surfaces through Γ. Of the orders that were searched, the best that isn't an altermagnet lies within 0.5 meV per Cu of it, which is too close to rank. That compares the best order of each sort on the structure and k-points of the search's rougher runs, and so leaves out what each gains by relaxing. The two oppose about the same shares of the near pairs of spins, so a list of orders by those shares may show them as one. An order that alternates from cell to cell is no altermagnet. For each of the 5 distinct ways to double the cell, the one that is most like this order was also run, with no atom moved from this order's own relaxed structure. The lowest of those, which alternates across the (010) planes, lies within 0.5 meV per Cu of it, which is too close to rank. The energy that is given for the best other order counts the lowest of the doubled cells too.", "The splittings leave out spin–orbit coupling, and are between each band and the same band of the other spin at its k-point. A mean splitting is over a mesh of 1,009 k-points that is skewed to keep off the planes where symmetry allows no splitting. The largest splitting found in the top 1 eV of the filled states is 0.088 eV, between −1.04 and −0.95 eV from the valence top, at a point near k = (0.15, 0.5, −0.22). Bands are paired in order of energy, which understates a splitting where they cross. Here k is in the reciprocal axes of the conventional cell."]}, "run_times": {"this_property": ["r²SCAN+U single point with band energies (18 atoms, 189 k-points, bands at 504 k-points, spin-polarised): 2.2 min on 16 vCPUs (AMD EPYC).", "r²SCAN+U single point, 6 runs (spin-polarised): from 26 s to 43 s (both of those: 36 atoms, 48 k-points) on 16 vCPUs (AMD EPYC), summing to 3.3 min.", "Together these used 88 vCPU-minutes."]}}